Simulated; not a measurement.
{"formula": "Y4PtIn3", "space_group": "P4/mmm", "property": "orbital make-up of the electronic states", "method": {"name": "r²SCAN, with Löwdin's projections of the states", "program": "our DFT code", "known_error": "In our tests on 61 crystals, our DFT code and VASP agreed within 0.05 eV on a centre and 1 point on a share nine times in ten, but another choice of orbitals often changes a share by 10 to 60% of itself, and typically moves a centre by 0.1 eV, or by 0.3 for an early metal's d and 0.7 for a metal's p."}, "notes": ["Our DFT code projects the states on free atoms' orbitals, made orthogonal by Löwdin's method, and our own script averages over energy, so counts and shares are approximate.", "A shell's centre is the mean energy of the middle 80% of its filled states, over all its element's atoms, and its marks are the means around their 10% and 90% points. Its count includes its share of the bonds, so a formally empty shell has one too.", "Energies are from the Fermi level, and states are counted down to −12 eV, or −17 for Y 4d, In 5s and In 5p. A shell may have gaps between its marks, so its centre is a mean and needn't be a level. Weight in a distant band can pull a mark far out, and the centre too.", "Densities of states are of both spins, and are converged to about 5%, except beside narrow peaks and in dips. Those at the Fermi level are averaged over about 0.1 eV, so beside a steep edge they take in its tail.", "The rest of the states lies in shells that aren't named, such as most elements' outer s, or in no orbital, as between the atoms. Most metals' empty p shells aren't projected on, so their neighbours' counts and shares take in part of that weight.", "The d shell of Y is wide enough to take in part of the neighbours' states, so its weight in the filled states and at the Fermi level can be too high.", "These states are calculated without spin–orbit coupling, which would split In 5p and Pt 5d."], "caution": "The crystal's structure or ground state is in some doubt; see the notes after the results.", "structure": {"cell": {"a": 3.519, "c": 16.293}, "sites": [["Y", "2g", 0, 0, 0.1034], ["Y", "2g", 0, 0, 0.368], ["Pt", "1c", 0.5, 0.5, 0], ["In", "1d", 0.5, 0.5, 0.5], ["In", "2h", 0.5, 0.5, 0.2381]], "relaxed_in": "r²SCAN", "starting_structure": "a calculated one from the Alexandria database"}, "values": {"filled_shells": {"Y 4d": {"electrons_per_atom": 2.1, "centre_eV": -2.31, "lower_mark_eV": -5.4, "upper_mark_eV": -0.4}, "Pt 5d": {"electrons_per_atom": 9.0, "centre_eV": -3.55, "lower_mark_eV": -4.3, "upper_mark_eV": -2.3}, "In 5s": {"electrons_per_atom": 1.2, "centre_eV": -5.84, "lower_mark_eV": -7.4, "upper_mark_eV": -3.0}, "In 5p": {"electrons_per_atom": 2.3, "centre_eV": -2.21, "lower_mark_eV": -5.5, "upper_mark_eV": -0.7}}, "states_at_the_fermi_level_per_eV_per_atom": 0.52, "mean_states_per_eV_per_atom_in_ranges_from_the_fermi_level": {"−1.5 to 0 eV": 0.54, "−0.3 to 0 eV": 0.37, "0 to 0.3 eV": 0.74, "0 to 1.5 eV": 0.78}, "shares_at_the_fermi_level_percent": {"Y 4d": 63, "In 5p": 21, "Pt 5d": 6, "In 5s": 3, "the rest": 8}, "states_at_the_fermi_level_per_eV_per_atom_of_its_element": {"Y 4d": 0.65, "Pt 5d": 0.24, "In 5s": 0.038, "In 5p": 0.29}}, "ground_state": {"method": "r²SCAN", "program": "our DFT code", "energy_above_hull_meV_per_atom": 54, "magnetic_order": "antiferromagnetic", "kind_of_order_is_decided_in_this_method": false}, "notes_on_the_results": {"notes": ["Within 1.5 eV of the Fermi level the density of states, per eV and atom and averaged over about 0.1 eV, is highest (1.05) at +0.80 eV. Within 1.5 eV of the Fermi level it is lowest (0.31) at −0.25 eV.", "The remaining notes are on the crystal's structure and ground state.", "The magnetic order is undecided, since the lowest states are too close to rank with confidence. Only some starts reach its moments, and DFT often gives such a metal moments that the real one lacks, so this one's may not be real."]}, "run_times": {"this_property": ["Our DFT code, r²SCAN single point with density of states (8 atoms, 300 k-points, 1,444-point k-mesh for the density of states, spin-polarised): 69 s on 16 vCPUs (AMD EPYC)."]}}